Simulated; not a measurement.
{"formula": "Y2Te3", "space_group": "R-3m", "property": "point defect", "of": {"defect": "O on Te's site", "site": ["Te", "6c", 0, 0, 0.2196]}, "method": {"name": "r²SCAN+rVV10 supercell at one k-point, searched from several starting structures in PBEsol, corrected for its size, and set against HSE06's band edges", "program": "VASP 6.6.1, with our DFT code for the band edges and the permittivity, and pydefect 0.10.1 for the correction"}, "notes": ["Charges from +2 to −2 were calculated, in a supercell of 50 atoms whose images lie 11.5 Å apart. There, at one mean-value k-point, away from Γ, VASP relaxed 16 defect structures with PBEsol, and then, with r²SCAN+rVV10, the best at each charge that the defect held. A relaxation stops, often at its first step in the second functional, once it is predicted to gain under 4 meV more in the first or 8 meV in the second, and that gain is counted. One that runs out of steps may have up to 50 meV left. The size correction (after Kumagai and Oba) uses a static permittivity of 7.7 to 17.2 by axis. Of two sites it is on the one that is lowest at a charge of 0, by 1.88 eV in PBEsol. Its other charges were started only there, and on another site its levels may differ.", "O₂ is taken as no richer than at 1000 K and 1 bar, and all else is at 0 K.", "An electron that might trap itself beside it wasn't sought. Only the nearest neighbours are listed, so longer bonds may be left out.", "The remaining notes are on the crystal's structure and ground state.", "The gap in r²SCAN+rVV10 is typically 20 to 30% too narrow, by our tests.", "With spin–orbit coupling a gap in r²SCAN+rVV10 is usually too narrow, so it needn't be nearer the real one than the gap without."], "caution": "The crystal's structure or ground state is in some doubt; see the notes after the results.", "structure": {"cell": {"a": 4.365, "c": 31.413}, "sites": [["Y", "6c", 0, 0, 0.3969], ["Te", "3a", 0, 0, 0], ["Te", "6c", 0, 0, 0.2196]], "relaxed_in": "r²SCAN+rVV10", "starting_structure": "a calculated one from the Alexandria database"}, "values": {"host_band_gap_eV": 1.51, "stable_charges": [0], "transition_levels": [], "formation_energy_with_fermi_level_at_valence_band_top_eV": {"0": 0.9}, "formation_energy_with_fermi_level_in_mid_gap_eV": 0.9, "growth_for_these_energies": {"favours_the_defect": "most", "chemical_potentials_from_elements_at_0_K_eV": {"O": -4.55, "Te": -0.32}, "in_equilibrium_with": ["solid Y₂O₂Te from the Materials Project"]}}, "ground_state": {"method": "r²SCAN+rVV10", "program": "our DFT code", "energy_above_hull_meV_per_atom": 74, "magnetic_order": "none"}, "notes_on_the_results": {"notes": ["Aligned by the mean electrostatic potential, HSE06's valence-band top lies 0.20 eV below r²SCAN+rVV10's, and its conduction-band bottom 0.10 eV above r²SCAN+rVV10's, whose gap is 1.22 eV with the supercell's settings. These values leave out spin–orbit coupling, which narrows the ground state's gap by 0.21 eV. Unless it is said below, a deep level stays put while those edges move, so its depth changes by that edge's shift.", "The defect is neutral at every Fermi level, with no level in the gap.", "At a charge of 0, it has 3 Y at 2.20 Å, where Te had 3 Y at 2.97 Å, and lies 1.1 Å off the site.", "The remaining notes are on the crystal's structure and ground state.", "The crystal lies 74 meV per atom above another structure of this formula, one from the Materials Project in space group Fddd."], "on_the_method": {"known_error": "This sort of defect wasn't checked systematically, but donors' levels deeper than 0.1 eV were 0.4 eV from measured ones on average, and anion vacancies' 0.6 eV; formation energies were 0.5 eV off for Schottky and Frenkel pairs, nearly all in halides, and a like calculation of neutral oxygen vacancies was 0.8 eV off."}}, "run_times": {"this_property": ["Our DFT code, r²SCAN single point, 2 runs (5 atoms): 5 s (64 k-points) and 9 s (338 k-points) on 4 vCPUs (Intel Xeon).", "Our DFT code, r²SCAN single point with band energies, 4 runs (5 atoms): from 7 s (64 k-points, bands at 19 k-points) to 9 s (64 k-points, bands at 49 k-points) on 4 vCPUs (Intel Xeon), summing to 31 s.", "Our DFT code, HSE06 single point with band energies (5 atoms, 100 k-points, bands at 4 k-points): 80 s on 16 vCPUs (Intel Xeon).", "Our DFT code, r²SCAN DFPT Γ-point phonons, permittivity and Born charges with their ground state (5 atoms, 100 k-points, 500-point k-mesh for the density and further k-points of its own for the field's response): 71 s on 16 vCPUs (Intel Xeon).", "pydefect, finite-size charge corrections, 12 runs: 1 to 3 s each on 4 vCPUs (AMD EPYC), summing to 23 s.", "Its runs, timed or not, include those on the perfect crystal, and any on an element, but not those behind its hull of competing phases."]}}